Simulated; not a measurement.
{"formula": "LiHg2Cl5", "space_group": "P1", "property": "relaxed structure and formation energy", "method": {"name": "r²SCAN+rVV10", "program": "dft"}, "notes": ["The values with spin–orbit coupling rest on a further run, with no atom moved. All the others leave it out.", "The hull is built from a list of measured and predicted phases of these elements, in the same method. Most of those were relaxed by a learned potential and then loosely by DFT, which in a few left the potential's cell as it was.", "A label such as Hg1 counts that element's sites, in the structure's order.", "The formation energy is relative to bcc Li, solid Hg and Cl₂ molecules.", "Our list of phases has no other structure of this formula, so none was compared.", "The gap of a halide in r²SCAN+rVV10 is typically 25 to 35% too narrow, by our tests."], "caution": "Some of these results are doubtful; see the notes after them.", "values": {"formation_energy_eV_per_atom": -1.111, "energy_above_hull_meV_per_atom": 54, "cohesive_energy_eV_per_atom": 2.32, "band_gap_eV": 2.8, "gap_is_direct": false, "least_direct_gap_eV": 3.11, "density_g_per_cm3": 4.94, "volume_Å3_per_atom": 24.58, "magnetic_order": "none", "formation_energy_with_spin_orbit_eV_per_atom": -1.109, "band_gap_with_spin_orbit_eV": 2.8, "least_direct_gap_with_spin_orbit_eV": 3.12, "dimensions_of_bonding": 3, "is_polar": true, "nearest_neighbours_Å": {"Hg–Cl": 2.3, "Li–Cl": 2.49}, "neighbours": {"Li": "6 Cl at 2.49 to 2.66 Å [LiCl₆ octahedron, angles 84 to 99°]", "Hg1": "5 Cl (2 at 2.33 and 3 at 2.95 to 3.14 Å, the nearest two 169° apart) [2 more Cl at 3.56 to 3.61 Å]", "Hg2": "5 Cl (2 at 2.30 to 2.31 and 3 at 3.10 to 3.22 Å, the nearest two 174° apart) [1 more Cl at 3.47 Å]", "Cl1 and Cl2": "2 Hg (1 at 2.33 and 1 at 3.21 to 3.22 Å) and 1 Li at 2.56 to 2.65 Å", "Cl3 and Cl4": "2 Hg (1 at 2.30 to 2.31 and 1 at 3.13 to 3.14 Å) and 1 Li at 2.64 to 2.66 Å", "Cl5": "2 Li at 2.49 and 2.50 Å (173° apart) and 2 Hg at 2.95 and 3.10 Å"}, "shortest_distances_of_other_pairs_Å": {"Li–Hg": 3.4}, "lowest_mixture_of_other_formulas": [{"formula": "HgCl2", "space_group": "Pnma", "share_of_atoms": 0.75, "formation_energy_eV_per_atom": -0.845, "structure_is_from": "the Materials Project"}, {"formula": "LiCl", "space_group": "Fm-3m", "share_of_atoms": 0.25, "formation_energy_eV_per_atom": -2.126, "structure_is_from": "the Materials Project"}], "energy_above_that_mixture_meV_per_atom": 54}, "structure": {"cell": {"a": 4.98, "b": 6.559, "c": 6.567, "alpha": 85.17, "beta": 74.46, "gamma": 72.1}, "sites": [["Li", "1a", 0, 0, 0], ["Hg", "1a", 0.4782, 0.4762, -0.0018], ["Hg", "1a", 0.5053, 0.0024, 0.5159], ["Cl", "1a", -0.0469, 0.3642, 0.7834], ["Cl", "1a", 0.0221, 0.6522, 0.2114], ["Cl", "1a", 0.2297, 0.7731, 0.6489], ["Cl", "1a", 0.7688, 0.2307, 0.3521], ["Cl", "1a", 0.4947, 0.0231, 0.9883]], "relaxed_in": "r²SCAN+rVV10", "before_relaxation": {"source": "a calculated one from the Alexandria database", "space_group": "P1", "cell": {"a": 6.667, "b": 7.141, "c": 7.432, "alpha": 89.14, "beta": 64.41, "gamma": 63.18}, "sites": [["Li", "1a", 0, 0, 0], ["Hg", "1a", 0.3785, 0.3935, 0.0158], ["Hg", "1a", 0.4631, 0.0158, 0.5549], ["Cl", "1a", 0.0615, 0.3074, 0.9331], ["Cl", "1a", 0.1033, 0.7473, 0.2229], ["Cl", "1a", 0.4092, 0.7281, 0.6809], ["Cl", "1a", 0.5621, 0.2451, 0.3456], ["Cl", "1a", 0.7458, 0.0573, 0.8078]]}}, "notes_on_the_results": {"notes": ["DFT reaches this structure both by itself and after a learned potential has taken the relaxation's first steps. No distortion of lower symmetry was looked for, except any that an order of spins or orbitals brings, so the crystal may be unstable against one.", "The crystal's relaxation moved far from the starting structure.", "Through its 6 Cl, Li shares faces with 2 Hg, edges with 2 Hg, and corners with 2 Li (Li–Cl–Li 173°) and 2 Hg. Through its 5 Cl, each Hg shares a face with 1 Li, an edge with 1 Li, and corners with 1 Li and 5 Hg (Hg–Cl–Hg 98 to 161°).", "No moments survive from a start with parallel spins.", "The band gap is indirect, from the zone-boundary point k = (0.5, 0.5, 0.5) to Γ. The least direct gap lies at Γ. Here k is in the reciprocal axes of the conventional cell."], "on_the_method": {"known_error": "On compounds with a large volume per atom in our tests, it missed measured formation enthalpies by 0.06 eV per atom and volumes by 1.7% on average. Its competing phases and elements may have used any of our builds. Put on one zero, their energies agreed within 0.13 meV per atom in nine of ten, but about one magnetic run in fifty ended in another state."}}, "run_times": {"relaxation_and_ground_state": ["The learned potential PET-MAD, first guess at the structure, which DFT may not use (8 atoms): 13 s on 4 vCPUs (AMD EPYC).", "r²SCAN+rVV10 single point, 2 runs (8 atoms): 8 s (36 k-points) and 38 s (48 k-points, spin-polarised) on 4 vCPUs (Intel Xeon).", "r²SCAN+rVV10 single point, 2 runs (8 atoms): 16 s (240 k-points) and 18 s (48 k-points, spin-polarised) on 16 vCPUs (Intel Xeon).", "r²SCAN+rVV10 relaxation, 4 runs (8 atoms): from 5 s (36 k-points, 2 steps) to 26 s (48 k-points, 15 steps) on 16 vCPUs (Intel Xeon), summing to 50 s.", "r²SCAN+rVV10 single point with band energies (8 atoms, 60 k-points, bands at 196 k-points): 13 s on 16 vCPUs (Intel Xeon).", "r²SCAN+rVV10 single point with band energies (8 atoms, 60 k-points, bands at 29 k-points): 12 s on 4 vCPUs (Intel Xeon).", "r²SCAN+rVV10+SOC single point with band energies (8 atoms, 36 k-points, bands at 13 k-points): 11 s on 16 vCPUs (Intel Xeon).", "Together these used 34 vCPU-minutes."]}}